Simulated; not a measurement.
{"formula": "TiTa4W3", "space_group": "Pmmm", "property": "Bader charges", "method": {"name": "r²SCAN, with Bader's analysis of the density", "program": "our DFT code", "known_error": "In our tests on over 100 crystals, our DFT code's and VASP's mean charges of an element differed by 0.01 e in the median, and by about 0.3 e at most, in perchlorates, where our DFT code's match a calculation with all the electrons."}, "notes": ["Sites are numbered by element in the order of the structure's list, and are given only where an element's atoms differ by 0.05 e or more.", "A Bader charge is not an oxidation state: in a salt it's usually smaller, and in an alloy it also counts how the atoms share the space.", "Our own script averages the atoms' charges, and gives any maximum of the density on a bond between two like atoms of a non-metal or metalloid to those atoms.", "Electrons between the atoms, as in an electride, count as an atom's unless the density has a maximum there.", "The values leave out spin–orbit coupling."], "values": {"mean_charges_e": {"Ti": 1.05, "Ta": 0.4, "W": -0.89}, "charges_of_unlike_sites_e": {"Ta1": 0.02, "Ta2": 0.72, "Ta3": 0.44, "W1": -0.75, "W2": -0.96}, "mean_basin_volumes_Å3": {"Ti": 10.9, "Ta": 16.3, "W": 19.8}}, "structure": {"cell": {"a": 3.232, "b": 4.577, "c": 9.171}, "sites": [["Ti", "1a", 0, 0, 0], ["Ta", "1f", 0.5, 0.5, 0], ["Ta", "1h", 0.5, 0.5, 0.5], ["Ta", "2s", 0.5, 0, 0.2563], ["W", "1c", 0, 0, 0.5], ["W", "2r", 0, 0.5, 0.2453]], "relaxed_in": "r²SCAN", "starting_structure": "a calculated one from the Alexandria database"}, "ground_state": {"method": "r²SCAN", "program": "our DFT code", "energy_above_hull_meV_per_atom": 22, "magnetic_order": "none"}, "run_times": {"this_property": ["Our DFT code, r²SCAN single point with Bader charges (8 atoms, 640 k-points): 54 s on 4 vCPUs (AMD EPYC)."]}}